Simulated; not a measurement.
{"film": "amorphous Ga–Zn oxide (Ga:Zn = 1:5)", "defect": "an oxygen vacancy", "method": "Plane-wave PAW DFT in VASP 6.6.1, with the potentials In_d, Ga_d_GW, Zn, O and H, at 450 eV, in a periodic amorphous cell of about 72 metal atoms, made self-consistent at the one k-point (¼, ¼, ¼). Each run begins with a rough one in PBEsol, which in a charged cell gives a BRMIX warning, as it starts from neutral atoms. Every run is a single point at a structure that r²SCAN relaxed in our DFT code, in a cell that a learned potential had quenched. A defect's structure is a minimum from a search about one site. It needn't be the lowest there, nor its charge the stable one. The cell has one defect for about 100 O, and a uniform background cancels any charge. Its O are matched to the perfect film's by the least movement, which also names any vacant site, and a distance from the defect is from the nearest of that site and its H. r²SCAN and LAK are meta-GGAs, and HSE06 is a screened hybrid. A hyperfine coupling, as ESR or ENDOR sees it, is between the cell's one unpaired electron and a nucleus, with the atoms at rest, scalar relativity and no spin–orbit coupling. It has an isotropic (Fermi contact) part and a dipolar one, and its principal values include both. The core's polarisation is included for O, and left out for the metals. The nuclear g-factors are 5.586 for ¹H, −0.758 for ¹⁷O, 1.231 for ¹¹⁵In, 1.344 for ⁶⁹Ga and 0.350 for ⁶⁷Zn, from PySCF's table. An atom's spin is that within its own sphere, so the atoms' spins add up to less than one, and H's small sphere holds only about 37% of a neutral H atom's. The spread is the share of the atoms over which the spin lies, by the participation ratio of their spins' sizes. The pattern's standard deviation is that in field of all the ESR lines together, resolved splittings included, from the couplings of all the cell's In, Ga and H, taken as those isotopes, over all directions, at a g of 2 and in a much greater field. It isn't one line's width, and where one nucleus gives most of it, ESR may see separate lines. In, Ga and Zn count as bonded to O within 2.65, 2.35 and 2.5 Å, and to H within 2.45, 2.2 and 2.25, and H to O within 1.3.", "film's_making": "The film is modelled by 7 cubic, periodic and stoichiometric cells of 150 atoms, with no surface and no hydrogen of their own. A learned potential cooled each from a melt, at 30 K/ps from 1,900 to 700 K, at no pressure. Most compositions were cooled more slowly, but those like this one then tend to crystallise. 1 more of this film's cells was dropped for beginning to crystallise. r²SCAN relaxed the cells to zero pressure, though a cube keeps a shear stress of about 1 GPa, and aged them: it put a vacancy (neutral, and +2) or a proton at each O, or a hydride beside each metal atom, relaxed, undid that and relaxed again, and kept any form that was over 0.04 eV lower with no O–O or metal–metal bond. A wider search can still find lower ones. A sputtered or ALD film isn't made so, and its structure may differ.", "known_errors": "Such a form is almost never the stable one, and many sites have none. Of about 2,100, 99% lay over the mean of the two neighbouring charges in HSE06, and a neutral H atom by 1.7 to 3.2 eV. In eight small radicals in r²SCAN, each element's largest principal values were on average within 3% of those of PySCF with all electrons. In another, whose spin lies in a p orbital of O, r²SCAN's isotropic part there was 50% too large, and HSE06's 4%. At a Zn with spin in its d shell, the core's term that is left out can exceed the isotropic coupling. In six defects' cells in r²SCAN, four k-points moved the largest isotropic coupling by at most 3%, though in three the gap closed, so a larger cell, which wasn't tried, might not hold the electron so. LAK's and HSE06's values are at r²SCAN's structure, and would differ at their own. No second code has repeated a film.", "lab_check": "Against the largest principal values at ten nuclei, of interstitial Zn in ZnSe, H in CaF₂, muonium in MgO and the radicals ZnH, GaO and InO, HSE06's median miss was 5%, with eight within 30%, which passes our bars of 15% and three quarters. r²SCAN's was 5%, and LAK's 6%. But the only Ga and In among them, in GaO and InO, were 46 and 68% too small in HSE06, 30 and 44% in r²SCAN, and 10 and 12% in LAK. We found no measured coupling of a vacancy, or in a film.", "series": "Hyperfine couplings: oxygen vacancies in amorphous Ga–Zn oxide (Ga:Zn = 1:5)", "cell": {"name": "cell 6, site 100", "atoms_with_no_defect": "Ga12 Zn60 O78", "side_Å": 12.24, "film's_density_g/cm³": 5.27}, "charge": "+1", "metals_about_the_vacant_site_in_the_perfect_film": "GaZn3", "electrons": "one more than O²⁻, OH⁻, H⁻ and H₂ need", "spin's_spread": {"r²SCAN": 0.06, "LAK": 0.058, "HSE06": 0.052}, "atom_with_the_most_spin_in_its_sphere": {"r²SCAN": "Ga 3", "LAK": "Ga 3", "HSE06": "Ga 3"}, "nuclei,_which_are_any_H_and_the_atoms_with_the_most_spin_or_contact_density": [{"nucleus": "⁶⁹Ga of atom 3", "neighbours": "O at 1.83, 1.85 and 1.87 Å; nearest metal Zn at 2.68 Å", "from_the_defect_Å": 1.53, "in_the_perfect_film": "O at 1.81, 1.82, 1.84 and 1.85 Å; nearest metal Zn at 2.85 Å", "moved_from_there_Å": 0.33, "spin_in_s,_p_and_d": {"r²SCAN": "0.055 0.096 0.013", "LAK": "0.058 0.098 0.011", "HSE06": "0.060 0.103 0.014"}, "isotropic_coupling_MHz": {"r²SCAN": 1025, "LAK": 1070, "HSE06": 1102}, "principal_values_MHz": {"r²SCAN": [957, 961, 1158], "LAK": [996, 1001, 1213], "HSE06": [1029, 1034, 1245]}}, {"nucleus": "⁶⁷Zn of atom 22", "neighbours": "O at 1.90, 1.98 and 2.00 Å; nearest metal Ga at 2.68 Å", "from_the_defect_Å": 1.94, "in_the_perfect_film": "O at 1.93, 1.94, 1.98 and 2.07 Å; nearest metal Zn at 2.81 Å", "moved_from_there_Å": 0.19, "spin_in_s,_p_and_d": {"r²SCAN": "0.032 0.049 0.015", "LAK": "0.033 0.052 0.013", "HSE06": "0.036 0.052 0.012"}, "isotropic_coupling_MHz": {"r²SCAN": 141, "LAK": 140, "HSE06": 151}, "principal_values_MHz": {"r²SCAN": [129, 132, 162], "LAK": [127, 131, 162], "HSE06": [139, 142, 172]}}, {"nucleus": "¹⁷O of atom 148", "neighbours_(and_how_many_O_each_metal_has)": "Ga at 1.85 Å (3 O), Zn at 1.97 Å (4 O), Zn at 2.03 Å (4 O), Zn at 2.20 Å (5 O)", "from_the_defect_Å": 2.97, "in_the_perfect_film": "Ga at 1.85 Å (4 O), Zn at 1.95 Å (4 O), Zn at 1.98 Å (4 O), Zn at 2.29 Å (5 O)", "moved_from_there_Å": 0.1, "spin_in_s,_p_and_d": {"r²SCAN": "0.003 0.072 0.000", "LAK": "0.003 0.073 0.000", "HSE06": "0.003 0.071 0.000"}, "isotropic_coupling_MHz": {"r²SCAN": -24.4, "HSE06": -23.3}, "principal_values_MHz": {"r²SCAN": [-9.7, -10.0, -53.6], "LAK": [-13.4, -13.8, -55.4], "HSE06": [-8.7, -8.8, -52.4]}}, {"nucleus": "¹⁷O of atom 85", "neighbours_(and_how_many_O_each_metal_has)": "Ga at 1.83 Å (3 O), Zn at 1.99 Å (4 O), Zn at 2.17 Å (5 O), Zn at 2.29 Å (5 O)", "from_the_defect_Å": 2.86, "in_the_perfect_film": "Ga at 1.84 Å (4 O), Zn at 1.98 Å (4 O), Zn at 2.16 Å (5 O), Zn at 2.22 Å (5 O)", "moved_from_there_Å": 0.13, "spin_in_s,_p_and_d": {"r²SCAN": "0.004 0.070 0.000", "LAK": "0.004 0.071 0.000", "HSE06": "0.004 0.068 0.000"}, "isotropic_coupling_MHz": {"r²SCAN": -35.1, "LAK": -37.9, "HSE06": -34.5}, "principal_values_MHz": {"r²SCAN": [-21.2, -21.3, -63.0], "LAK": [-24.5, -24.9, -64.3], "HSE06": [-20.5, -21.0, -62.1]}}, {"nucleus": "⁶⁷Zn of atom 50", "neighbours": "O at 1.92, 1.96, 1.99 and 2.10 Å; nearest metal Zn at 2.79 Å", "from_the_defect_Å": 4.49, "in_the_perfect_film": "O at 1.92, 1.96, 1.98 and 2.12 Å; nearest metal Zn at 2.79 Å", "moved_from_there_Å": 0.04, "spin_in_s,_p_and_d": {"r²SCAN": "0.002 0.003 0.004", "LAK": "0.002 0.003 0.003", "HSE06": "0.002 0.003 0.002"}, "isotropic_coupling_MHz": {"r²SCAN": 8.1, "LAK": 8.1, "HSE06": 7.9}, "principal_values_MHz": {"r²SCAN": [6.8, 7.2, 10.3], "LAK": [6.9, 7.3, 10.2], "HSE06": [6.9, 7.1, 9.6]}}, {"nucleus": "⁶⁷Zn of atom 30", "neighbours": "O at 1.90, 1.90, 2.09 and 2.13 Å; nearest metal Ga at 2.74 Å", "from_the_defect_Å": 2.23, "in_the_perfect_film": "O at 1.93, 1.96, 2.07, 2.15 and 2.27 Å; nearest metal Zn at 2.75 Å", "moved_from_there_Å": 0.16, "spin_in_s,_p_and_d": {"r²SCAN": "-0.003 0.000 0.010", "LAK": "-0.003 -0.001 0.010", "HSE06": "-0.002 0.001 0.008"}, "isotropic_coupling_MHz": {"r²SCAN": -11.5, "LAK": -14.0, "HSE06": -9.0}, "principal_values_MHz": {"r²SCAN": [-9.3, -11.4, -13.9], "LAK": [-11.7, -13.9, -16.4], "HSE06": [-6.8, -9.1, -11.0]}}], "ESR_pattern's_standard_deviation_mT": {"whole": {"r²SCAN": 41.1, "LAK": 42.9, "HSE06": 44.2}, "without_the_nucleus_that_adds_most": {"r²SCAN": 0.3, "LAK": 0.3, "HSE06": 0.3}}, "run_times": ["r²SCAN single point with spin, and hyperfine couplings, in VASP (149 atoms): 1,055 s on 16 vCPUs (AMD EPYC).", "LAK single point with spin, and hyperfine couplings, in VASP (149 atoms): 1,450 s on 16 vCPUs (AMD EPYC).", "HSE06 single point with spin, and hyperfine couplings, in VASP (149 atoms): 2,909 s on 32 vCPUs (AMD EPYC)."]}